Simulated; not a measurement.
{"formula": "Sr6GaN5", "space_group": "P6_3/mcm", "property": "dielectric response", "method": {"name": "r²SCAN perturbation theory, at 0 K", "program": "dft", "known_error": "In our tests against measurements, in r²SCAN, electronic permittivities of main-group and closed-shell compounds were typically 4% too high (65 crystals), and static ones under 20 were 4% off (85, mostly measured at room temperature)."}, "notes": ["In our tests on crystals that have gaps under 1.5 eV and no Pb or Bi, the electronic permittivity was up to 40% off.", "The indices and the reflectance, at normal incidence, hold well below the gap and above the vibrations, and the polarisability is by Clausius and Mossotti's relation. A single permittivity is a mean over directions, and the single index and the reflectance follow from the mean electronic permittivity. The principal indices are listed lowest first, and the birefringence is their spread.", "Tensors have x along a and y in the plane of a and b, and a Born tensor is that of the atom at its site's listed position, with a row for each direction of the field. An element's sites are numbered in the structure's order.", "The listed frequencies are harmonic, at Γ and transverse, with each degenerate set given once. Stability away from Γ wasn't calculated."], "caution": "Some of these results are doubtful; see the notes after them.", "structure": {"cell": {"a": 6.671, "c": 12.989}, "sites": [["Sr", "12k", 0.4077, 0, 0.1241], ["Ga", "2a", 0, 0, 0.25], ["N", "4d", "1/3", "2/3", 0], ["N", "6g", 0.7161, 0, 0.25]], "relaxed_in": "r²SCAN", "starting_structure": "a measured one from the Crystallography Open Database"}, "values": {"static_permittivity": 14.4, "electronic_permittivity": 5.38, "ionic_permittivity": 9.06, "refractive_index": 2.32, "principal_refractive_indices": [2.223, 2.365, 2.365], "birefringence": 0.142, "reflectance_below_the_gap": 0.158, "electronic_polarisability_Å3_per_formula_unit": 35.5, "static_permittivity_tensor": [[14.2, 0, 0], [0, 14.2, 0], [0, 0, 15.0]], "electronic_permittivity_tensor": [[5.6, 0, 0], [0, 5.6, 0], [0, 0, 4.94]], "born_charges_e": [{"site": "Sr", "mean": 2.09, "tensor": [[1.78, 0, -0.05], [0, 2.22, 0], [-0.26, 0, 2.26]]}, {"site": "Ga", "mean": 1.59, "tensor": [[2.66, 0, 0], [0, 2.66, 0], [0, 0, -0.56]]}, {"site": "N1", "mean": -2.95, "tensor": [[-2.82, 0, 0], [0, -2.82, 0], [0, 0, -3.23]]}, {"site": "N2", "mean": -2.74, "tensor": [[-3.41, 0, 0], [0, -2.62, 0], [0, 0, -2.18]]}], "infrared_active_frequencies_cm-1": [86, 128, 139, 154, 192, 270, 287, 330, 434, 592], "permittivity_that_each_adds": [0.01, 0.9, 0.35, 1.46, 1.1, 1.74, 2.89, 0.01, 0.14, 0.44], "other_optical_frequencies_cm-1": [45, 61, 75, 79, 93, 111, 113, 117, 123, 127, 139, 150, 152, 160, 162, 166, 175, 188, 192, 195, 212, 218, 220, 234, 241, 297, 300, 300, 305, 376, 378, 386, 482, 594, 645, 646], "highest_polar_longitudinal_frequency_cm-1": 637}, "ground_state": {"method": "r²SCAN", "program": "dft", "energy_above_hull_meV_per_atom": 0, "magnetic_order": "none"}, "notes_on_the_results": {"notes": ["The k-mesh may be coarse for the vibrations. It wasn't refined further, since a small error in their forces would change the static permittivity by under 4%.", "The least direct gap is only 0.53 eV in r²SCAN, whose gaps are usually too narrow, so the electronic permittivity and the figures that follow from it may be too large. In our tests r²SCAN's ε∞ was 7% above measurement in GaAs, but 29% in Cu₂O, whose band edge has d states.", "Of the 9.06 that the ions add to the mean permittivity, 2.89 comes from the vibration at 287 cm⁻¹ (kinetic energy 86% N), 1.74 from that at 270 cm⁻¹ (80% N and 15% Ga) and 1.46 from that at 154 cm⁻¹ (66% Ga, 23% Sr and 11% N). The lowest vibration that adds 0.1 or more is at 128 cm⁻¹ (64% Sr and 27% Ga), and adds 0.90. The polar vibrations' mean frequency, weighted by what each adds and taken over inverse squares, is 200 cm⁻¹.", "The lowest optical vibration's kinetic energy is 94% Sr, and the highest one's 100% N.", "The structure's symmetry forbids piezoelectricity.", "The remaining notes are on the crystal's structure and ground state.", "At its size, the gap in r²SCAN is typically 20 to 40% too narrow, by our tests, and can be under half the real one."]}, "run_times": {"this_property": ["r²SCAN DFPT Γ-point phonons, permittivity and Born charges with their ground state (24 atoms, 108 k-points, further k-points of its own for the field's response): 3.0 min on 16 vCPUs (AMD EPYC)."]}}